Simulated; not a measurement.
{"material": "amorphous In₁₄Sn₈Se₇₈", "nominal_atomic_percent": {"In": 14.0, "Se": 78.0, "Sn": 8.0}, "how_its_cells_were_made": "A learned potential (a NEP) cooled 6 melts of about 100 atoms (starting temperature 1200 K) at 0.7 K/ps, under 0.3 GPa, and another, PET-MAD, annealed them. VASP, in r²SCAN+rVV10 without spin, then relaxed each glass's atoms and volume at 0 K. The melts were cooled under a load, which was chosen to bring six trial glasses near their measured densities. So fast a quench leaves more disorder than a real glass has, and the composition may really crystallise or unmix.", "cell": "Number 4 of 6. One cell's values scatter about the glass's.", "atoms_in_the_cell": {"In": 14, "Se": 78, "Sn": 8}, "structure": {"method": "A learned potential's quench, last relaxed in r²SCAN+rVV10 by our DFT code.", "cubic_cell_side_angstrom": 14.448, "positions_angstrom": {"In": [[5.03, 11.08, 11.41], [3.77, 10.57, 2.27], [13.02, 10.23, 9.99], [14.0, 14.02, 1.46], [5.18, 6.64, 1.94], [10.85, 11.78, 3.0], [14.31, 10.61, 2.77], [7.63, 9.81, 2.49], [0.16, 7.62, 12.68], [7.5, 12.41, 5.11], [10.09, 0.08, 6.58], [9.07, 9.66, 11.85], [10.35, 6.38, 13.61], [4.87, 7.19, 9.6]], "Se": [[3.65, 5.13, 10.58], [5.91, 3.34, 3.45], [11.37, 14.23, 4.13], [3.95, 1.17, 12.01], [12.05, 1.45, 9.75], [13.97, 11.43, 12.07], [3.13, 2.3, 4.41], [0.72, 4.38, 6.52], [6.5, 2.19, 9.07], [4.02, 8.67, 11.68], [2.42, 1.82, 8.43], [8.43, 0.81, 13.34], [9.55, 11.69, 13.36], [3.8, 8.76, 7.78], [0.81, 2.82, 1.4], [1.0, 1.98, 13.68], [14.15, 4.33, 8.58], [1.96, 11.1, 0.43], [5.76, 12.56, 13.35], [4.64, 2.82, 13.56], [7.52, 5.88, 1.2], [4.49, 4.91, 6.6], [1.13, 2.89, 10.11], [8.0, 4.03, 2.65], [4.76, 12.45, 3.81], [0.47, 7.98, 10.14], [5.07, 7.14, 4.43], [13.98, 1.27, 6.33], [3.73, 0.67, 5.98], [9.56, 4.58, 8.19], [0.19, 5.1, 13.15], [0.01, 12.75, 7.61], [12.1, 8.44, 13.19], [3.0, 12.1, 10.16], [8.34, 12.37, 2.53], [5.83, 14.28, 11.71], [9.05, 0.51, 9.08], [9.06, 8.75, 5.79], [9.73, 11.87, 6.65], [11.8, 7.66, 6.63], [11.97, 1.92, 7.2], [13.06, 5.02, 11.37], [14.02, 8.26, 1.48], [0.93, 13.05, 3.58], [0.1, 10.41, 7.86], [8.07, 0.74, 5.01], [11.26, 8.4, 10.9], [11.06, 5.2, 1.4], [7.31, 7.23, 8.83], [1.38, 14.11, 14.08], [11.6, 5.8, 8.08], [11.17, 12.19, 9.69], [1.58, 5.46, 3.04], [5.58, 9.2, 0.96], [8.11, 7.55, 12.96], [3.28, 1.03, 2.32], [7.32, 10.47, 9.96], [14.17, 0.82, 10.01], [8.25, 3.23, 13.54], [6.41, 3.76, 5.75], [12.49, 10.64, 4.77], [6.37, 3.83, 12.3], [10.36, 0.65, 0.16], [6.1, 12.9, 7.41], [12.06, 0.51, 12.98], [10.98, 4.25, 12.2], [2.88, 5.68, 1.08], [1.88, 6.52, 6.98], [5.29, 14.31, 2.42], [1.61, 8.67, 0.34], [2.09, 9.75, 4.22], [12.63, 6.89, 4.56], [8.63, 6.59, 4.91], [6.97, 9.75, 5.06], [10.06, 9.12, 1.88], [13.23, 1.92, 2.18], [12.59, 11.87, 1.04], [8.57, 5.64, 10.03]], "Sn": [[13.44, 13.14, 5.27], [2.56, 7.24, 4.6], [10.44, 6.91, 3.13], [4.34, 3.52, 8.77], [11.66, 12.51, 12.21], [6.21, 1.06, 6.78], [8.43, 12.51, 8.83], [2.37, 9.7, 9.67]]}}, "density": {"method": "The volume that VASP's r²SCAN+rVV10 gave after the learned potential's quench.", "known_error": "It was about 4% under the measured density in 32 chalcogenide glasses and films.", "g_per_cm3": 4.8}, "thermal_conductivity": {"method": "Calculated by the harmonic theory of Allen and Feldman, in r²SCAN+rVV10 without spin, by our plane-wave PAW DFT code. That relaxed the cell's atoms again at its volume, to 0.003 eV/Å, and found its force constants by perturbation theory, at 300 eV and Γ. They were interpolated to 4×4×4 wavevectors, with the long-ranged forces of the Born charges. A mode's diffusivity sums its couplings to the others by the heat flux, and we gave that sum's delta function a Gaussian's standard deviation of 0.37 meV, which is four spacings of the lower half of the modes. The modes have Bose–Einstein statistics, and the structure is frozen at every temperature. Anharmonicity, the long free paths of sound waves, any electrons' heat and a film's interfaces are left out.", "known_error": "It usually reads low, and it failed its check on changes. For about 35 chalcogenide glasses and films at room temperature, it gave a median of about 0.75 of the measured value, and 0.6 to 1.15 for eight in ten. Most bulk selenides read about 0.7, as did Ge₂Sb₂Te₅, the best-measured film, while one laboratory's films and two Te-rich glasses mostly read high. It followed the changes among bulk Ge–Ga–Se glasses, but among like tellurides it did worse than assuming none. Other temperatures are unchecked, and many such glasses soften or crystallise below 600 K.", "at_300_k_w_per_m_k": 0.138, "along_x_y_and_z_at_300_k_w_per_m_k": [0.156, 0.144, 0.114], "by_temperature_w_per_m_k": {"100 K": 0.125, "150 K": 0.133, "200 K": 0.136, "250 K": 0.137, "300 K": 0.138, "400 K": 0.139, "500 K": 0.139, "600 K": 0.14}}, "dielectric_response": {"method": "Perturbation theory in r²SCAN+rVV10 by our DFT code, on one shifted k-point, with the ions' part from the harmonic modes at Γ. One soft mode can dominate that part in a cell.", "known_error": "These weren't checked against measurements, and defect levels in a quenched cell's gap can inflate them. In 99 chalcogenide cells the electronic constant was a median 6% above that of a method in VASP, and the static one 9%. In this cell, the program warned that the k-points may be too few for this response.", "electronic_dielectric_constant": 8.0, "static_dielectric_constant": 13.7, "mean_born_charges_e": {"In": 2.86, "Se": -0.84, "Sn": 3.15}}, "run_times": ["r²SCAN+rVV10 relaxation, perturbation theory with a field and Allen–Feldman sums in our DFT code (100 atoms): 959 s on 16 vCPUs (AMD EPYC)."]}